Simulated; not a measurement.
{"formula": "Nb2NiRuSn2", "space_group": "I-42d", "property": "point defect", "of": {"defect": "Ru vacancy"}, "method": {"name": "r²SCAN supercell at one k-point, searched from several starting structures in PBEsol, corrected for its size, and set against HSE06's band edges", "program": "VASP 6.6.1, with our DFT code for the band edges and the permittivity, and pydefect 0.10.1 for the correction"}, "notes": ["Charges from +2 to −2 were calculated, in a supercell of 60 atoms whose images lie 11.4 Å apart. There, at one mean-value k-point, away from Γ, VASP relaxed eight defect structures with PBEsol, and then, with r²SCAN, the best at each charge that the defect held. A relaxation stops, often at its first step in the second functional, once it is predicted to gain under 4 meV more in the first or 8 meV in the second, and that gain is counted. One that runs out of steps may have up to 50 meV left. The size correction (after Kumagai and Oba) uses a static permittivity of 35 to 36 by axis.", "This method can miss carriers that trap themselves on low-spin Co in its oxides, so it may miss one on Ni and Ru here, and a shallow level may in truth be deep.", "The remaining notes are on the crystal's structure and ground state.", "In an intermetallic compound, boride, carbide or silicide of a transition metal, the gap in r²SCAN can be too wide as well as too narrow."], "values": {"host_band_gap_eV": 0.57, "stable_charges": [2, 1, 0], "transition_levels": [{"charges": "+2/+1", "above_valence_band_eV": 0.54, "below_conduction_band_eV": 0.03, "kind": "shallow donor"}, {"charges": "+1/0", "above_valence_band_eV": 0.56, "below_conduction_band_eV": 0.01, "kind": "shallow donor"}], "formation_energy_with_fermi_level_at_valence_band_top_eV": {"+2": 0.9, "+1": 1.44, "0": 2.0}, "formation_energy_with_fermi_level_in_mid_gap_eV": 1.47, "growth_for_these_energies": {"favours_the_defect": "most", "chemical_potentials_from_elements_at_0_K_eV": {"Ru": -0.85}, "in_equilibrium_with": ["solid Nb₆Sn₅ from the Materials Project", "solid Nb₄Ni₅Sn₅ from OQMD"]}, "opposite_growth": {"chemical_potentials_from_elements_at_0_K_eV": {"Ru": -0.41}, "in_equilibrium_with": ["solid Nb₂Ru₃Sn₂ from OQMD", "solid NbNi₃ from the Materials Project", "solid Ni₆Sn₅ from our own calculations"], "adds_to_formation_energy_eV": 0.44}}, "structure": {"cell": {"a": 6.085, "c": 12.134}, "sites": [["Nb", "8d", 0.2532, 0.25, 0.125], ["Ni", "4a", 0, 0, 0], ["Ru", "4b", 0, 0, 0.5], ["Sn", "8d", 0.7626, 0.25, 0.125]], "relaxed_in": "r²SCAN", "starting_structure": "a calculated one from the Open Quantum Materials Database"}, "ground_state": {"method": "r²SCAN", "program": "our DFT code", "energy_above_hull_meV_per_atom": 0, "magnetic_order": "none"}, "notes_on_the_results": {"notes": ["Aligned by the mean electrostatic potential, HSE06's valence-band top lies 0.32 eV below r²SCAN's, and its conduction-band bottom 0.10 eV below r²SCAN's, whose gap is 0.34 eV with the supercell's settings. These values leave out spin–orbit coupling, which hardly changes the ground state's gap. Unless it is said below, a deep level stays put while those edges move, so its depth changes by that edge's shift.", "The level (+2/+1) is shallow: no deeper state of its electron was found by a search that began in PBEsol, and a hydrogen-like model with a calculated band mass of 0.73 free-electron masses binds it by roughly 0.032 eV. The level (+1/0) is shallow: no deeper state of its electron was found by a search that began in PBEsol, and a hydrogen-like model with a calculated band mass of 0.73 free-electron masses binds it by under 0.01 eV.", "At a charge of +2, its 4 nearest Nb (at first 2.62 Å away) move about 0.05 Å inwards, and its 4 nearest Sn (at first 2.68 Å away) move about 0.1 Å inwards."], "on_the_method": {"known_error": "This sort of defect wasn't checked systematically, but donors' levels deeper than 0.1 eV were 0.4 eV from measured ones on average, and anion vacancies' 0.6 eV; formation energies were 0.5 eV off for Schottky and Frenkel pairs, nearly all in halides, and a like calculation of neutral oxygen vacancies was 0.8 eV off."}}, "run_times": {"this_property": ["Our DFT code, r²SCAN single point (12 atoms, 75 k-points): 10 s on 4 vCPUs (AMD EPYC).", "Our DFT code, HSE06 single point with band energies (12 atoms, 75 k-points, bands at 5 k-points): 2.4 min on 16 vCPUs (AMD EPYC).", "Our DFT code, r²SCAN single point with band energies (12 atoms, 75 k-points, bands at 4 k-points): 8 s on 4 vCPUs (AMD EPYC).", "Our DFT code, r²SCAN DFPT Γ-point phonons, permittivity and Born charges with their ground state (12 atoms, 200 k-points, further k-points of its own for the field's response): 2.6 min on 16 vCPUs (AMD EPYC).", "pydefect, finite-size charge corrections, 7 runs: 2 s each on 4 vCPUs (AMD EPYC), summing to 14 s.", "Its runs, timed or not, include those on the perfect crystal, and any on an element, but not those behind its hull of competing phases."]}}